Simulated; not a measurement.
{"formula": "Mg4TiN4", "space_group": "P-1", "property": "point defect", "of": {"defect": "interstitial Mg"}, "method": {"name": "r²SCAN supercell at one k-point, searched from several starting structures in PBEsol, corrected for its size, and set against HSE06's band edges", "program": "VASP 6.6.1, with our DFT code for the band edges and the permittivity, and pydefect 0.10.1 for the correction"}, "notes": ["Charges from +2 to 0 were calculated, in a supercell of 72 atoms whose images lie 10.2 Å apart. There, at one mean-value k-point, away from Γ, VASP relaxed seven defect structures with PBEsol, and then, with r²SCAN, the best at each charge that the defect held. A relaxation stops, often at its first step in the second functional, once it is predicted to gain under 4 meV more in the first or 8 meV in the second, and that gain is counted. One that runs out of steps may have up to 50 meV left. The size correction (after Kumagai and Oba) uses a static permittivity of 11.7 to 13.0 by axis.", "Aligned by the mean electrostatic potential, HSE06's valence-band top lies 0.58 eV below r²SCAN's, and its conduction-band bottom 0.01 eV below r²SCAN's, whose gap is 2.22 eV with the supercell's settings. Unless it is said below, a deep level stays put while those edges move, so its depth changes by that edge's shift.", "The remaining notes are on the crystal's structure and ground state.", "The gap in r²SCAN is typically 20 to 30% too narrow, by our tests."], "caution": "Some of these results are doubtful; see the notes after them.", "values": {"host_band_gap_eV": 2.78, "stable_charges": [2, 1, 0], "further_charges_may_be_stable": true, "transition_levels": [{"charges": "+2/+1", "above_valence_band_eV": 1.92, "below_conduction_band_eV": 0.87}, {"charges": "+1/0", "above_valence_band_eV": 2.65, "below_conduction_band_eV": 0.13, "kind": "probably a shallow donor"}], "formation_energy_with_fermi_level_at_valence_band_top_eV": {"+2": -0.34, "+1": 1.57, "0": 4.22}, "formation_energy_with_fermi_level_in_mid_gap_eV": 2.44, "growth_for_these_energies": {"favours_the_defect": "most", "chemical_potentials_from_elements_at_0_K_eV": {"Mg": 0.0}, "in_equilibrium_with": ["the phases into which the crystal would decompose, in its place", "elemental Mg"]}, "opposite_growth": {"chemical_potentials_from_elements_at_0_K_eV": {"Mg": -0.85}, "in_equilibrium_with": ["the phases into which the crystal would decompose, in its place", "N₂ gas at 1000 K and 1 bar", "solid Mg₃N₂ from the Materials Project"], "adds_to_formation_energy_eV": 0.85}, "unpaired_electrons": {"+2": 0, "+1": 1, "0": 0}, "capture_of_a_carrier": {"charge_before": 1, "captures": "hole", "zero_phonon_line_eV": 1.92, "relaxation_energy_eV": 0.6, "mean_phonon_energy_meV": 62, "huang_rhys_factor": 9.8, "classical_barrier_to_nonradiative_capture_eV": 0.71, "emission_peak_if_radiative_eV": 1.31, "emission_width_at_300_K_eV": 0.5}}, "structure": {"cell": {"a": 5.424, "b": 5.443, "c": 8.218, "alpha": 70.68, "beta": 83.59, "gamma": 68.87}, "sites": [["Mg", "2i", 0.2267, 0.3235, 0.2957], ["Mg", "2i", 0.2366, 0.5549, 0.9259], ["Mg", "2i", 0.242, 0.9793, 0.0867], ["Mg", "2i", 0.2548, 0.7401, 0.5028], ["Ti", "2i", 0.2222, 0.1072, 0.7301], ["N", "2i", 0.0063, 0.9148, 0.696], ["N", "2i", 0.01, 0.309, 0.8792], ["N", "2i", 0.3404, 0.3196, 0.5267], ["N", "2i", 0.4929, 0.8088, 0.8915]], "relaxed_in": "r²SCAN", "starting_structure": "a calculated one from the Materials Project"}, "ground_state": {"method": "r²SCAN", "program": "our DFT code", "energy_above_hull_meV_per_atom": 34, "magnetic_order": "none"}, "notes_on_the_results": {"notes": ["At a charge of 0 the electron has a wide orbital made of the band's own states, so that electron's energy is counted from the conduction-band bottom, and moves with it from r²SCAN to HSE06.", "At a charge of +2, it has 4 N at 2.02 to 2.37 Å and 3 Mg at 2.30 to 2.43 Å. At a charge of +1, with one unpaired electron, it has 3 N at 2.02 to 2.25 Å and 2 Mg at 2.27 to 2.36 Å. At a charge of 0, it has 3 N at 2.02 to 2.30 Å and 2 Mg at 2.26 to 2.36 Å.", "These energies put the crystal 34 meV per atom above its competing phases of other formulas, so it is taken as level with them, which narrows the chemical potentials' range or fixes them.", "At a charge of +1 the defect can capture a hole from the valence-band top, which frees 1.92 eV. The atoms then move, by 1.7 amu^½ Å in mass-weighted distance, and give 0.60 eV to phonons, so the emission peaks at 1.31 eV. Of that relaxation, 0.21 eV is the correction for the cell's size, mostly for the ions' polarisation beyond it. The motion and its forces are only those within the cell. By the forces that set off that motion, the phonons' mean energy is 62 meV, and so the Huang–Rhys factor is 9.8. That makes the band 0.45 eV wide at half its height in the cold, and 0.50 eV at 300 K. The two states' parabolas cross 0.71 eV up, which is the classical barrier to capture without light. Any error in HSE06's gap passes into these energies. Stiff modes rule the phonons' mean energy, so the Huang–Rhys factor is a lower bound. The hole is taken from its band's edge, though by this method it first traps itself in this crystal, by 0.30 eV, which would lower the zero-phonon line by as much. In our tests in GaN, this method's emission peaks were 0.15 to 0.9 eV too low.", "No run was made at a negative charge, since the search stops where PBEsol shows no level of the defect's own for more electrons, so such a state isn't ruled out.", "N₂ is taken as no richer than at 1000 K and 1 bar, and all else is at 0 K. With the Fermi level less than 0.17 eV above the valence-band top its energy is below zero, so it would form until it had pushed the Fermi level back.", "The level (+1/0) is probably shallow, since nearly all of its depth is the correction for the cell's size. Only its likeliest places were calculated, so a lower one may have been missed. Only the nearest neighbours are listed, so longer bonds may be left out. HSE06 often makes so wide a gap too narrow, by a few tenths of an eV or, in the widest, by over 2 eV, so levels may lie further from one edge or both than is given, and one just inside the true gap may be missed. The edges' error also passes into the formation energies of charged states, and of those with a shallow or localised carrier."], "on_the_method": {"known_error": "This sort of defect wasn't checked systematically, but donors' levels deeper than 0.1 eV were 0.4 eV from measured ones on average, and anion vacancies' 0.6 eV; formation energies were 0.5 eV off for Schottky and Frenkel pairs, nearly all in halides, and a like calculation of neutral oxygen vacancies was 0.8 eV off."}}, "run_times": {"this_property": ["Our DFT code, r²SCAN single point (18 atoms, 60 k-points): 14 s on 4 vCPUs (Intel Xeon 6975P-C).", "Our DFT code, HSE06 single point with band energies (18 atoms, 60 k-points, bands at 1 k-point): 93 s on 16 vCPUs (Intel Xeon).", "Our DFT code, r²SCAN single point with band energies (18 atoms, 120 k-points, bands at 4 k-points): 26 s on 4 vCPUs (Intel Xeon Platinum 8488C).", "Our DFT code, r²SCAN DFPT Γ-point phonons, permittivity and Born charges with their ground state (18 atoms, 75 k-points, further k-points of its own for the field's response): 61 s on 16 vCPUs (AMD EPYC).", "pydefect, finite-size charge corrections, 9 runs: 2 to 4 s each on 4 vCPUs, summing to 27 s.", "Its runs, timed or not, include those on the perfect crystal, and any on an element, but not those behind its hull of competing phases."]}}